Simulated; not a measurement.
{"formula": "C6H7O2P", "space_group": "Pna2_1", "property": "refractive index and optical absorption", "method": {"name": "r²SCAN+rVV10 by independent particles, moved to HSE06's gap, without excitons, local fields, phonons or spin–orbit coupling", "program": "dft", "known_error": "In our tests on three crystals of molecules or rare-gas atoms the refractive index was 6 to 9% too high, partly because their relaxed cells are denser than the measured ones."}, "notes": ["Local fields, which are strong in a molecule or a molecular ion, would lower the index most along its bonds, and can halve the birefringence, though they hardly changed a carbonate's.", "The onsets rest on HSE06's gap, which is too narrow in such crystals, and leave out excitons, which lower a real edge and so take back much of that error, or reverse it. In our two tests, that gap lay 0.3 and 0.4 eV above the measured edge of absorption.", "Coordinates of k are in the reciprocal axes of the conventional cell.", "The remaining notes are on the crystal's structure and ground state.", "In a crystal of molecules, the gap in r²SCAN+rVV10 was typically 35 to 45% narrower than by G₀W₀ in our tests."], "values": {"refractive_index_at_long_wavelengths": 1.76, "electronic_permittivity": 3.09, "refractive_index_at_589_nm": 1.8, "refractive_index_at_589_nm_by_polarisation": {"along a": 1.66, "along b": 1.82, "along c": 1.9}, "birefringence_at_long_wavelengths": 0.21, "birefringence_at_589_nm": 0.238, "abbe_number": 26, "onset_of_direct_absorption_at_1_per_μm_eV": 5.05, "onset_above_band_gap_eV": 0.03, "onset_of_direct_absorption_at_10_per_μm_eV": 5.08, "direct_absorption_at_589_nm_per_μm": 0, "efficiency_of_an_ideal_solar_cell_0.5_μm_thick_by_direct_absorption_percent": 0.0}, "structure": {"cell": {"a": 7.548, "b": 5.393, "c": 14.938}, "sites": [["C", "4a", 0.0709, 0.2117, 0], ["C", "4a", 0.1189, 0.1856, 0.0893], ["C", "4a", 0.1189, 0.0301, 0.9379], ["C", "4a", 0.2151, 0.9792, 0.1167], ["C", "4a", 0.2105, 0.8188, 0.9663], ["C", "4a", 0.241, 0.2943, 0.5555], ["H", "4a", 0.0687, 0.0908, 0.2988], ["H", "4a", -0.0015, 0.3741, 0.978], ["H", "4a", 0.0835, 0.3285, 0.137], ["H", "4a", 0.1549, 0.5526, 0.2804], ["H", "4a", 0.1675, 0.1327, 0.5774], ["H", "4a", 0.256, 0.1751, 0.4185], ["H", "4a", 0.2409, 0.463, 0.6856], ["P", "4a", 0.0672, 0.0747, 0.8223], ["O", "4a", 0.0172, 0.3399, 0.8052], ["O", "4a", 0.2756, 0.4726, 0.2654]], "relaxed_in": "r²SCAN+rVV10", "starting_structure": "a measured one from the Crystallography Open Database"}, "ground_state": {"method": "r²SCAN+rVV10", "program": "dft", "energy_above_hull_meV_per_atom": 138, "magnetic_order": "none"}, "notes_on_the_results": {"notes": ["Every transition is moved up by 0.75 eV, which makes the least direct gap 5.05 eV, as in HSE06. The band gap in HSE06 is 5.03 eV, and without phonons nothing is absorbed between the two.", "The transition across r²SCAN+rVV10's least direct gap, at a point near k = (0.04, 0.43, 0.08), is weak: its Kane energy 2|p|²/m is 0.22 eV, as a mean over polarisations (0.60 along a, 0.06 along b and 0.00 along c). That is summed over the 2 transitions within about 0.03 eV of the lowest. The first transition at that point whose mean Kane energy is 1 eV or more lies 0.08 eV higher. But absorption is strong just above that gap, so the transition across the least direct gap doesn't describe the edge.", "The polarisations' onsets lie close together: their spread, from where one reaches 1 per μm to where all do, is 0.01 eV.", "Up to 12 eV, the mean ε₂, smoothed by 0.1 eV, has peaks of 5.3 at 5.7 eV and 6.4 at 6.1 eV.", "The remaining notes are on the crystal's structure and ground state.", "Its volume ends 7% smaller than in the measured structure from which it began. The calculation leaves out thermal and zero-point expansion."]}, "run_times": {"this_property": ["HSE06 single point with band energies (64 atoms, 8 k-points, bands at 8 k-points): 80 s on 16 vCPUs (Intel Xeon).", "r²SCAN+rVV10 single point with independent-particle optics (64 atoms, 30 k-points, 246 bands, k·p interpolation between the k-points): 28 s on 16 vCPUs (AMD EPYC).", "r²SCAN+rVV10 single point with independent-particle optics (64 atoms, 30 k-points, 1 k-point for the optics, 95 empty bands): 28 s on 16 vCPUs (AMD EPYC).", "Together these used 36 vCPU-minutes."]}}